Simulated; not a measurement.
{"formula": "AgNiAlF6", "space_group": "P-31c", "property": "Bader charges", "method": {"name": "r²SCAN+U (U = 2.4 eV on Ni), with Bader's analysis of the density", "program": "our DFT code", "known_error": "In our tests on over 100 crystals, our DFT code's and VASP's mean charges of an element differed by 0.01 e in the median, and by about 0.3 e at most, in perchlorates, where our DFT code's match a calculation with all the electrons."}, "notes": ["A Bader charge is not an oxidation state: in a salt it's usually smaller, and in an alloy it also counts how the atoms share the space.", "Our own script averages the atoms' charges, and gives any maximum of the density on a bond between two like atoms of a non-metal or metalloid to those atoms.", "The remaining notes are on the crystal's structure and ground state.", "In our tests on five chlorides and bromides, the gap in r²SCAN with a U was up to 1.5 eV too narrow. We have tested no fluoride, whose gap may be several eV too narrow.", "r²SCAN+U can choose the wrong magnetic order, or give one to a crystal that really has none."], "caution": "The crystal's structure or ground state is in some doubt; see the notes after the results.", "values": {"mean_charges_e": {"Ag": 0.85, "Ni": 1.49, "Al": 2.63, "F": -0.83}, "mean_basin_volumes_Å3": {"Ag": 20.4, "Ni": 9.1, "Al": 3.0, "F": 14.0}}, "structure": {"cell": {"a": 5.107, "c": 10.384}, "sites": [["Ag", "2b", 0, 0, 0], ["Ni", "2c", "1/3", "2/3", 0.25], ["Al", "2d", "2/3", "1/3", 0.25], ["F", "12i", 0.0284, 0.385, 0.6517]], "relaxed_in": "r²SCAN+U (U = 2.4 eV on Ni)", "starting_structure": "a calculated one from the Alexandria database"}, "ground_state": {"method": "r²SCAN+U", "program": "our DFT code", "energy_above_hull_meV_per_atom": 36, "magnetic_order": "ferromagnetic", "kind_of_order_is_decided_in_this_method": false}, "notes_on_the_results": {"notes": ["The remaining notes are on the crystal's structure and ground state.", "The magnetic order is undecided, since the lowest states are too close to rank with confidence."]}, "run_times": {"this_property": ["Our DFT code, r²SCAN+U single point with Bader charges (18 atoms, 256 k-points, spin-polarised): 20 s on 16 vCPUs (AMD EPYC)."]}}